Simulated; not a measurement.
{"formula": "YPd8P2", "space_group": "C2/m", "property": "electric field gradients and quadrupole couplings", "method": {"name": "r²SCAN", "program": "dft", "known_error": "In our tests on 74 crystals, 83 quadrupole couplings of various elements lay typically 10% from the measured ones, and within 25% four times in five, though small ones can be far off."}, "notes": ["The gradients are for atoms at rest. Vzz is the tensor's principal value of largest size. A site's number counts its element's sites in the structure's order."], "caution": "Some of these results are doubtful; see the notes after them.", "values": {"sites": {"Y": {"Vzz_1e21_V_per_m2": 2.62, "asymmetry": 0.75}, "Pd1": {"Vzz_1e21_V_per_m2": null}, "Pd2": {"Vzz_1e21_V_per_m2": null}, "Pd3": {"Vzz_1e21_V_per_m2": null}, "Pd4": {"Vzz_1e21_V_per_m2": null}, "P": {"Vzz_1e21_V_per_m2": -2.89, "asymmetry": 0.67, "Vzz_axis": "towards a neighbouring Pd"}}}, "structure": {"cell": {"a": 11.799, "b": 4.042, "c": 9.2, "beta": 127.25}, "sites": [["Y", "2a", 0, 0, 0], ["Pd", "4i", 0.0263, 0, 0.3694], ["Pd", "4i", 0.2678, 0, 0.9069], ["Pd", "4i", 0.3199, 0, 0.6496], ["Pd", "4i", 0.3405, 0, 0.3558], ["P", "4i", 0.4413, 0, 0.2079]], "relaxed_in": "r²SCAN", "starting_structure": "a calculated one from the Open Quantum Materials Database"}, "ground_state": {"method": "r²SCAN", "program": "dft", "energy_above_hull_meV_per_atom": 36, "magnetic_order": "none"}, "notes_on_the_results": {"notes": ["In 10²¹ V/m², Vzz comes out as −3.63 (asymmetry 0.22) at Pd1, −3.19 (asymmetry 0.00) at Pd2, +4.57 (asymmetry 0.52) at Pd3 and +4.77 (asymmetry 0.57) at Pd4. That isn't given as a value, since it's what is left of large parts that cancel, on which our codes have disagreed.", "By Löwdin's projections, P's p orbital along the axis of Vzz holds 1.23 electrons, and the two across it 1.16 each on average. These counts move charge from anions to cations, so they compare only between sites with like neighbours, and to about 0.03 electron. In our tests an imbalance of under 0.2 electron followed the gradient poorly.", "At Y, a coarser mesh of k-points may change the gradient by up to a quarter, or by 0.04 × 10²¹ V/m² where it is small."]}, "run_times": {"this_property": ["r²SCAN single point with electric field gradients, 2 runs (11 atoms): 14 s (540 k-points) and 22 s (1,120 k-points) on 16 vCPUs (AMD EPYC).", "r²SCAN single point (11 atoms, 540 k-points): 24 s on 16 vCPUs (AMD EPYC).", "Together these used 16 vCPU-minutes."]}}